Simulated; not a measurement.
{"formula": "NH4BF4", "space_group": "Pnma", "property": "electric field gradients and quadrupole couplings", "method": {"name": "r²SCAN+rVV10", "program": "dft", "known_error": "In our tests on 74 crystals, 83 quadrupole couplings of various elements lay typically 10% from the measured ones, and within 25% four times in five, though small ones can be far off."}, "notes": ["The gradients are for atoms at rest. Vzz is the tensor's principal value of largest size. A coupling is the size of eQVzz/h, for the isotope's tabulated quadrupole moment Q (Stone, IAEA, INDC(NDS)-0833, 2021). A site's number counts its element's sites in the structure's order.", "Our tests had no ²H, and no ¹⁴N in a molecule. Where water or a CH₃, NH₃ or NH₄ group turns, a measured coupling is an average, and can be far smaller.", "The remaining notes are on the crystal's structure and ground state.", "In a crystal of molecules, the gap in r²SCAN+rVV10 was typically 35 to 45% narrower than by G₀W₀ in our tests."], "caution": "Some of these results are doubtful; see the notes after them.", "structure": {"cell": {"a": 8.275, "b": 5.895, "c": 6.916}, "sites": [["N", "4c", 0.1792, 0.25, 0.1826], ["H", "4c", 0.2149, 0.25, 0.3244], ["H", "4c", 0.2786, 0.25, 0.0952], ["H", "8d", 0.1106, 0.1091, 0.156], ["B", "4c", 0.089, 0.25, 0.6934], ["F", "4c", 0.2351, 0.25, 0.5897], ["F", "4c", 0.4592, 0.25, 0.936], ["F", "8d", 0.0829, 0.0565, 0.8113]], "relaxed_in": "r²SCAN+rVV10", "starting_structure": "a measured one from the Crystallography Open Database"}, "values": {"sites": {"N": {"Vzz_1e21_V_per_m2": 0.196, "asymmetry": 0.97, "isotope": "14N", "quadrupole_coupling_size_MHz": 0.097, "highest_NQR_line_MHz": 0.096}, "H1": {"Vzz_1e21_V_per_m2": 3.01, "asymmetry": 0.01, "isotope": "2H", "quadrupole_coupling_size_MHz": 0.208, "highest_NQR_line_MHz": 0.156}, "H2": {"Vzz_1e21_V_per_m2": 3.14, "asymmetry": 0.0, "isotope": "2H", "quadrupole_coupling_size_MHz": 0.217, "highest_NQR_line_MHz": 0.163}, "H3": {"Vzz_1e21_V_per_m2": 3.09, "asymmetry": 0.01, "isotope": "2H", "quadrupole_coupling_size_MHz": 0.214, "highest_NQR_line_MHz": 0.161}, "B": {"Vzz_1e21_V_per_m2": -0.025, "asymmetry": 0.1, "Vzz_axis": "at 18° to its shortest bond (to F)", "isotope": "11B", "quadrupole_coupling_size_MHz": 0.024, "highest_NQR_line_MHz": 0.012}, "F1": {"Vzz_1e21_V_per_m2": 14.0, "asymmetry": 0.06}, "F2": {"Vzz_1e21_V_per_m2": 15.3, "asymmetry": 0.01}, "F3": {"Vzz_1e21_V_per_m2": 14.1, "asymmetry": 0.08}}}, "ground_state": {"method": "r²SCAN+rVV10", "program": "dft", "energy_above_hull_meV_per_atom": 0, "magnetic_order": "none"}, "notes_on_the_results": {"notes": ["Among the atoms of B, Vzz lies along 2 different directions.", "By Löwdin's projections, B's p orbital along the axis of Vzz holds 0.51 electrons, and the two across it 0.51 each on average. These counts move charge from anions to cations, so they compare only between sites with like neighbours, and to about 0.03 electron. In our tests an imbalance of under 0.2 electron followed the gradient poorly.", "Where the asymmetry is near 1, Vzz's sign and axis say little.", "The remaining notes are on the crystal's structure and ground state.", "The crystal's relaxation moved far from the starting structure.", "Its volume ends 10% smaller and its cell's a ends 9% shorter than in the measured structure from which it began. The calculation leaves out thermal and zero-point expansion."]}, "run_times": {"this_property": ["r²SCAN+rVV10 single point with electric field gradients (40 atoms, 120 k-points): 9 s on 16 vCPUs (AMD EPYC).", "r²SCAN+rVV10 single point (40 atoms, 120 k-points): 11 s on 16 vCPUs (AMD EPYC).", "Together these used 5.3 vCPU-minutes."]}}